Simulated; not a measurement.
{"formula": "Ba6Pt2AgAu", "space_group": "R3", "property": "Mössbauer parameters", "of": {"nucleus": "197Au"}, "method": {"name": "r²SCAN", "program": "dft", "known_error": "Those of linear gold(I) were 11 to 38% too small, and those of square-planar gold(III) up to 1.9 mm/s off, most of all where the measured one is near zero."}, "notes": ["Spin–orbit coupling is left out, which can move the gradients at and beside Pt and Au. In our tests it moved some heavy elements' by next to nothing, and Bi's in Bi₂Se₃ by over half.", "The line was fitted to shifts from −1.47 to +2.45 mm/s, so one outside that range may be further off."], "values": {"sites": {"Au": {"isomer_shift_mm_per_s": null, "quadrupole_splitting_mm_per_s": -0.38, "Vzz_1e21_V_per_m2": -3.56, "asymmetry": 0, "Vzz_axis": "along c"}}}, "structure": {"cell": {"a": 8.095, "c": 22.253}, "sites": [["Ba", "9b", 0.0054, 0.3652, 0], ["Ba", "9b", 0.008, 0.6302, 0.5013], ["Pt", "3a", 0, 0, 0.248], ["Pt", "3a", 0, 0, 0.7457], ["Ag", "3a", 0, 0, 0.4356], ["Au", "3a", 0, 0, 0.9323]], "relaxed_in": "r²SCAN", "starting_structure": "a calculated one from the Alexandria database"}, "ground_state": {"method": "r²SCAN", "program": "dft", "energy_above_hull_meV_per_atom": 52, "magnetic_order": "none"}, "notes_on_the_results": {"notes": ["The parameters are for atoms at rest. Velocities are for the γ ray of 77.3 keV. The splitting has the sign of eQVzz, for the ground level's tabulated quadrupole moment Q of +547 mb (Stone, IAEA, INDC(NDS)-0833, 2021).", "At Au the isomer shift comes out as +8.48 mm/s.", "By Löwdin's projections in the DFT code, Au's d orbitals hold 9.72 electrons, and dxy + dx²−y² − (dxz + dyz)/2 − dz² is 0.00, with z along the axis of Vzz. These counts move charge from anions to cations, so they compare only between sites with like neighbours, and to about 0.03 electron. A positive imbalance makes Vzz more positive, but uneven p orbitals, which aren't counted, often outweigh it.", "The isomer shift is against a source in Pt, from the density at the nucleus by a straight line that is fitted to the measured shifts of 12 sites. It misses those by nearly a fifth of their range, so the shift isn't given as a value."]}, "run_times": {"this_property": ["r²SCAN single point with electric field gradients (10 atoms, 10×10×10 k-mesh): 1.8 min on 16 vCPUs (Intel Xeon).", "r²SCAN single point with electric field gradients on a coarser k-mesh as a check (10 atoms, 448 k-points): 59 s on 4 vCPUs (Intel Xeon).", "r²SCAN single point (10 atoms, 6×6×6 k-mesh): 19 s on 16 vCPUs (AMD EPYC).", "Together these used 38 vCPU-minutes."]}}